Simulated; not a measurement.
{"formula": "Ag2GaS3", "space_group": "Imm2", "property": "orbital make-up of the electronic states", "method": {"name": "r²SCAN, with Löwdin's projections of the states", "program": "our DFT code", "known_error": "In our tests on 61 crystals, our DFT code and VASP agreed within 0.05 eV on a centre and 1 point on a share nine times in ten, but another choice of orbitals often changes a share by 10 to 60% of itself, and typically moves a centre by 0.1 eV, or by 0.3 for an early metal's d and 0.7 for a metal's p."}, "notes": ["Our DFT code projects the states on free atoms' orbitals, made orthogonal by Löwdin's method, and our own script averages over energy, so counts and shares are approximate.", "A shell's centre is the mean energy of the middle 80% of its filled states, over all its element's atoms, and its marks are the means around their 10% and 90% points. Its count includes its share of the bonds, so a formally empty shell has one too.", "Energies are from the Fermi level, and states are counted down to −12 eV, or −17 for Ga 4s, Ga 4p and S 3p. A shell may have gaps between its marks, so its centre is a mean and needn't be a level. Weight in a distant band can pull a mark far out, and the centre too.", "Densities of states are of both spins, and are converged to about 5%, except beside narrow peaks and in dips. Those at the Fermi level are averaged over about 0.1 eV, so beside a steep edge they take in its tail.", "The rest of the states lies in shells that aren't named, such as most elements' outer s, or in no orbital, as between the atoms. Most metals' empty p shells aren't projected on, so their neighbours' counts and shares take in part of that weight."], "values": {"filled_shells": {"Ag 4d": {"electrons_per_atom": 9.7, "centre_eV": -3.41, "lower_mark_eV": -4.7, "upper_mark_eV": -1.4}, "Ga 4s": {"electrons_per_atom": 1.0, "centre_eV": -7.99, "lower_mark_eV": -13.7, "upper_mark_eV": -4.2}, "Ga 4p": {"electrons_per_atom": 1.7, "centre_eV": null, "lower_mark_eV": null, "upper_mark_eV": -1.7}, "S 3p": {"electrons_per_atom": 4.7, "centre_eV": -2.94, "lower_mark_eV": -5.4, "upper_mark_eV": -0.5}}, "states_at_the_fermi_level_per_eV_per_atom": 0.48, "mean_states_per_eV_per_atom_in_ranges_from_the_fermi_level": {"−1.5 to 0 eV": 0.75, "−0.3 to 0 eV": 0.73, "0 to 0.3 eV": 0.35, "0 to 1.5 eV": 0.11}, "shares_at_the_fermi_level_percent": {"S 3p": 68, "Ag 4d": 28, "Ga 4p": 1, "the rest": 3}, "states_at_the_fermi_level_per_eV_per_atom_of_its_element": {"Ag 4d": 0.4, "Ga 4s": 0.003, "Ga 4p": 0.025, "S 3p": 0.66}}, "structure": {"cell": {"a": 3.728, "b": 11.757, "c": 5.988}, "sites": [["Ag", "4d", 0, 0.3362, 0], ["Ga", "2a", 0, 0, 0.0177], ["S", "2b", 0, 0.5, 0.2877], ["S", "4d", 0, 0.159, 0.231]], "relaxed_in": "r²SCAN", "starting_structure": "a calculated one from the Alexandria database"}, "ground_state": {"method": "r²SCAN", "program": "our DFT code", "energy_above_hull_meV_per_atom": 75, "magnetic_order": "none"}, "notes_on_the_results": {"notes": ["Part of Ga 4p lies far down, among the s bands, which pull its lower mark down to −12.9 eV, and can pull its centre too, which comes out at −6.47 eV, so neither is given as a value.", "Within 1.5 eV of the Fermi level the density of states, per eV and atom and averaged over about 0.1 eV, is highest (0.85) at −0.35 eV. It stays above half of that from −2.38 to +0.03 eV, which reaches beyond those 1.5 eV. Within 1.5 eV of the Fermi level it is lowest (0.000) at +1.30 eV."]}, "run_times": {"this_property": ["Our DFT code, r²SCAN single point with density of states (6 atoms, 10×10×10 k-mesh, 19×19×19 k-mesh for the density of states): 53 s on 16 vCPUs (AMD EPYC)."]}}